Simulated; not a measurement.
{"formula": "Ca3Sc2Ge3O12", "space_group": "Ia-3d", "property": "relaxed structure and formation energy", "method": {"name": "r²SCAN", "program": "dft", "known_error": "On oxides and halides in our tests, it missed measured formation enthalpies by 0.07 eV per atom and volumes by 1% on average. Its competing phases and elements may have used one too. Put on one zero, their energies agreed within 0.13 meV per atom in nine of ten, but about one magnetic run in fifty ended in another state."}, "notes": ["A learned potential took the relaxation's first steps, and DFT finished it. No distortion of lower symmetry was looked for, except any that an order of spins or orbitals brings, so the crystal may be unstable against one.", "The hull is built from a list of measured and predicted phases of these elements, in the same method. Most of those were relaxed by a learned potential and then loosely by DFT, which in a few left the potential's cell as it was.", "In our tests the cohesive energies of 22 transition metals missed by 0.4 eV per atom on average, and a compound carries its elements' errors in proportion.", "Our list of phases has no other structure of this formula, so none was compared.", "The gap in r²SCAN is typically 20 to 30% too narrow, by our tests."], "structure": {"cell": {"a": 12.511}, "sites": [["Ca", "24c", 0.125, 0, 0.25], ["Sc", "16a", 0, 0, 0], ["Ge", "24d", 0.375, 0, 0.25], ["O", "96h", 0.0349, 0.0528, 0.6552]], "relaxed_in": "r²SCAN", "before_relaxation": {"source": "a measured one from the Crystallography Open Database", "space_group": "Ia-3d", "cell": {"a": 12.512}, "sites": [["Ca", "24c", 0.125, 0, 0.25], ["Sc", "16a", 0, 0, 0], ["Ge", "24d", 0.375, 0, 0.25], ["O", "96h", 0.0352, 0.0526, 0.655]]}}, "values": {"formation_energy_eV_per_atom": -2.934, "energy_above_hull_meV_per_atom": 0, "cohesive_energy_eV_per_atom": 5.94, "band_gap_eV": 4.3, "gap_is_direct": false, "least_direct_gap_eV": 4.33, "density_g_per_cm3": 4.21, "volume_Å3_per_atom": 12.24, "magnetic_order": "none", "dimensions_of_bonding": 3, "is_polar": false, "nearest_neighbours_Å": {"Ge–O": 1.76, "Sc–O": 2.1, "Ca–O": 2.42}, "neighbours": {"Ca": "8 O (4 at 2.42 and 4 at 2.53 Å)", "Sc": "6 O at 2.10 Å [ScO₆ octahedron]", "Ge": "4 O at 1.76 Å [GeO₄ tetrahedron, angles 101 to 114°]", "O": "1 Ge at 1.76 Å, 1 Sc at 2.10 Å (Ge–O–Sc 130°) and 2 Ca at 2.42 and 2.53 Å"}, "shortest_distances_of_other_pairs_Å": {"Ca–Ge": 3.13, "Ca–Sc": 3.5, "Sc–Ge": 3.5, "Ca–Ca": 3.83, "Ge–Ge": 3.83}, "lowest_mixture_of_other_formulas": [{"formula": "CaGeO3", "space_group": "I4_1/a", "share_of_atoms": 0.75, "formation_energy_eV_per_atom": -2.536, "structure_is_from": "the Materials Project"}, {"formula": "Sc2O3", "space_group": "Ia-3", "share_of_atoms": 0.25, "formation_energy_eV_per_atom": -3.857, "structure_is_from": "the Materials Project"}], "energy_above_that_mixture_meV_per_atom": -67}, "measured": ["Measured at an unlisted temperature: a = 12.512 Å (Zhurnal Strukturnoi Khimii 18, 399, 1977; COD 1530425). The relaxed volume is the same. In the measured cell, the relaxed fractional coordinates put every atom within 0.01 Å of its measured place.", "Measured: volume 12.24 Å³/atom (diffraction)."], "notes_on_the_results": {"notes": ["Through its 8 O, Ca shares edges with 4 Ca, 4 Sc and 2 Ge, and corners with 4 Ge. Through its 6 O, Sc shares edges with 6 Ca, and corners with 6 Ge. Through its 4 O, Ge shares edges with 2 Ca, and corners with 4 Ca and 4 Sc.", "The formation energy is relative to fcc Ca, hcp Sc (ferromagnetic in r²SCAN, unlike the real metal; the moments lower that metal by about 40 meV per Sc atom), diamond Ge and O₂ molecules.", "The relaxed crystal is itself among the listed phases, one from the Materials Project, and the Materials Project or the COD lists a sample in its space group.", "No moments survive from a start with parallel spins.", "The band gap is indirect, from H to Γ. The least direct gap lies at Γ."]}, "run_times": {"relaxation_and_ground_state": ["The learned potential PET-MAD, first guess at the structure, which DFT may not use (80 atoms): 14 s on 4 vCPUs (AMD EPYC).", "r²SCAN single point, 2 runs (80 atoms): 15 s (4×4×4 k-mesh) and 28 s (3×3×3 k-mesh, spin-polarised) on 16 vCPUs (AMD EPYC).", "r²SCAN relaxation (80 atoms, 3×3×3 k-mesh, 3 steps): 21 s on 16 vCPUs (AMD EPYC).", "r²SCAN single point with band energies, 2 runs (80 atoms, 3×3×3 k-mesh): 22 s (bands at 4 k-points) and 27 s (bands at 8 k-points) on 16 vCPUs (AMD EPYC).", "Together these used 31 vCPU-minutes."]}}